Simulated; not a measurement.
{"formula": "Ca2Cu(PO4)2", "space_group": "P-1", "property": "infrared spectrum", "method": {"name": "r²SCAN, from the harmonic vibrations at Γ and the Born charges, with those charges from Berry phases, and with the electronic permittivity in HSE06", "program": "dft", "known_error": "In our tests of r²SCAN on 200 measured infrared and Raman lines of 41 crystals, half of the frequencies were within 1.6% and nine in ten within 7%, soft ones worst, but no intensity was compared with a measurement; none of those tests was on a magnet."}, "notes": ["In our tests HSE06's electronic permittivity was 5% below the measured one in MnO, and 7 to 25% below PBEsol+U's in four oxides.", "By symmetry, the optical modes are 18Ag, seen in Raman spectra alone; and 18Au, seen in infrared spectra alone.", "Only a few kinds of bond are examined in naming a mode's motion, so it may also stretch others.", "The lines are at their harmonic, transverse frequencies. Stability away from Γ wasn't calculated. Intensities are areas, averaged over directions and for a mole of the formula as it's written. A relative one has the largest as 100, and is null where symmetry forbids the line. Only the main shares of the kinetic energy are given.", "The remaining notes are on the crystal's structure and ground state.", "r²SCAN can choose the wrong magnetic order, or give one to a crystal that really has none."], "caution": "Some of these results are doubtful; see the notes after them.", "values": {"infrared_active_lines": 18, "strongest_line_cm-1": 986, "its_intensity_km_per_mol": 1845, "total_intensity_km_per_mol": 7773, "highest_polar_longitudinal_frequency_cm-1": 1125, "lines": [{"frequency_cm-1": 103, "symmetry": "Ag", "relative_intensity": null, "raman_active": true, "kinetic_energy": "O 60%, Ca 26%"}, {"frequency_cm-1": 127, "symmetry": "Au", "relative_intensity": 1, "raman_active": false, "kinetic_energy": "Cu 56%, O 28%"}, {"frequency_cm-1": 135, "symmetry": "Ag", "relative_intensity": null, "raman_active": true, "kinetic_energy": "Ca 58%, O 27%"}, {"frequency_cm-1": 142, "symmetry": "Au", "relative_intensity": 5, "raman_active": false, "kinetic_energy": "O 66%, Ca 17%, Cu 16%", "motion": "turns PO₄ groups"}, {"frequency_cm-1": 154, "symmetry": "Ag", "relative_intensity": null, "raman_active": true, "kinetic_energy": "O 59%, Ca 27%"}, {"frequency_cm-1": 180, "symmetry": "Ag", "relative_intensity": null, "raman_active": true, "kinetic_energy": "O 67%, Ca 25%"}, {"frequency_cm-1": 183, "symmetry": "Au", "relative_intensity": 7, "raman_active": false, "kinetic_energy": "Ca 47%, Cu 31%, O 16%"}, {"frequency_cm-1": 200, "symmetry": "Ag", "relative_intensity": null, "raman_active": true, "kinetic_energy": "Ca 48%, O 40%"}, {"frequency_cm-1": 217, "symmetry": "Au", "relative_intensity": 4, "raman_active": false, "kinetic_energy": "O 57%, Ca 29%"}, {"frequency_cm-1": 227, "symmetry": "Au", "relative_intensity": 15, "raman_active": false, "kinetic_energy": "O 59%, Ca 32%"}, {"frequency_cm-1": 241, "symmetry": "Ag", "relative_intensity": null, "raman_active": true, "kinetic_energy": "O 62%, Ca 23%, P 15%"}, {"frequency_cm-1": 249, "symmetry": "Ag", "relative_intensity": null, "raman_active": true, "kinetic_energy": "O 55%, Ca 41%"}, {"frequency_cm-1": 251, "symmetry": "Au", "relative_intensity": 14, "raman_active": false, "kinetic_energy": "O 50%, Ca 26%, Cu 22%"}, {"frequency_cm-1": 271, "symmetry": "Au", "relative_intensity": 21, "raman_active": false, "kinetic_energy": "Ca 48%, O 33%, Cu 15%"}, {"frequency_cm-1": 291, "symmetry": "Ag", "relative_intensity": null, "raman_active": true, "kinetic_energy": "O 53%, Ca 32%"}, {"frequency_cm-1": 314, "symmetry": "Au", "relative_intensity": 25, "raman_active": false, "kinetic_energy": "O 48%, Cu 34%"}, {"frequency_cm-1": 366, "symmetry": "Ag", "relative_intensity": null, "raman_active": true, "kinetic_energy": "O 81%"}, {"frequency_cm-1": 372, "symmetry": "Au", "relative_intensity": 6, "raman_active": false, "kinetic_energy": "O 50%, Cu 35%"}, {"frequency_cm-1": 385, "symmetry": "Ag", "relative_intensity": null, "raman_active": true, "kinetic_energy": "O 89%", "motion": "bends PO₄ groups"}, {"frequency_cm-1": 395, "symmetry": "Au", "relative_intensity": 1, "raman_active": false, "kinetic_energy": "O 89%", "motion": "bends PO₄ groups"}, {"frequency_cm-1": 491, "symmetry": "Ag", "relative_intensity": null, "raman_active": true, "kinetic_energy": "O 98%", "motion": "bends PO₄ groups"}, {"frequency_cm-1": 528, "symmetry": "Au", "relative_intensity": 8, "raman_active": false, "kinetic_energy": "O 83%, P 15%", "motion": "bends PO₄ groups"}, {"frequency_cm-1": 540, "symmetry": "Au", "relative_intensity": 16, "raman_active": false, "kinetic_energy": "O 74%, P 21%", "motion": "bends PO₄ groups"}, {"frequency_cm-1": 550, "symmetry": "Ag", "relative_intensity": null, "raman_active": true, "kinetic_energy": "O 75%, P 24%", "motion": "bends PO₄ groups"}, {"frequency_cm-1": 598, "symmetry": "Ag", "relative_intensity": null, "raman_active": true, "kinetic_energy": "O 81%, P 18%", "motion": "bends PO₄ groups"}, {"frequency_cm-1": 599, "symmetry": "Au", "relative_intensity": 14, "raman_active": false, "kinetic_energy": "O 82%", "motion": "bends PO₄ groups"}, {"frequency_cm-1": 623, "symmetry": "Au", "relative_intensity": 27, "raman_active": false, "kinetic_energy": "O 74%, P 22%", "motion": "bends PO₄ groups"}, {"frequency_cm-1": 635, "symmetry": "Ag", "relative_intensity": null, "raman_active": true, "kinetic_energy": "O 82%, P 18%", "motion": "bends PO₄ groups"}, {"frequency_cm-1": 943, "symmetry": "Ag", "relative_intensity": null, "raman_active": true, "kinetic_energy": "O 98%", "motion": "stretches P–O symmetrically"}, {"frequency_cm-1": 945, "symmetry": "Au", "relative_intensity": 0, "raman_active": false, "kinetic_energy": "O 99%", "motion": "stretches P–O symmetrically"}, {"frequency_cm-1": 978, "symmetry": "Ag", "relative_intensity": null, "raman_active": true, "kinetic_energy": "O 62%, P 38%", "motion": "stretches P–O antisymmetrically"}, {"frequency_cm-1": 986, "symmetry": "Au", "relative_intensity": 100, "raman_active": false, "kinetic_energy": "O 60%, P 40%", "motion": "stretches P–O antisymmetrically"}, {"frequency_cm-1": 1030, "symmetry": "Au", "relative_intensity": 85, "raman_active": false, "kinetic_energy": "O 58%, P 42%", "motion": "stretches P–O antisymmetrically"}, {"frequency_cm-1": 1046, "symmetry": "Au", "relative_intensity": 72, "raman_active": false, "kinetic_energy": "O 57%, P 43%", "motion": "stretches P–O antisymmetrically"}, {"frequency_cm-1": 1052, "symmetry": "Ag", "relative_intensity": null, "raman_active": true, "kinetic_energy": "O 55%, P 45%", "motion": "stretches P–O antisymmetrically"}, {"frequency_cm-1": 1083, "symmetry": "Ag", "relative_intensity": null, "raman_active": true, "kinetic_energy": "O 59%, P 41%", "motion": "stretches P–O antisymmetrically"}]}, "structure": {"cell": {"a": 4.738, "b": 5.74, "c": 6.654, "alpha": 78.03, "beta": 87.63, "gamma": 72.13}, "sites": [["Ca", "2i", 0.3044, 0.313, 0.3262], ["Cu", "1a", 0, 0, 0], ["P", "2i", 0.3771, 0.2833, 0.7952], ["O", "2i", 0.2288, 0.5449, 0.663], ["O", "2i", 0.2211, 0.2331, 1.0013], ["O", "2i", 0.3044, 0.7195, 0.1559], ["O", "2i", 0.3737, 0.0881, 0.6704]], "relaxed_in": "r²SCAN", "starting_structure": "a calculated one from the Open Quantum Materials Database"}, "ground_state": {"method": "r²SCAN", "program": "dft", "energy_above_hull_meV_per_atom": 0, "magnetic_order": "ferromagnetic", "kind_of_order_is_decided_in_this_method": false}, "notes_on_the_results": {"notes": ["The second strongest line, at 1030 cm⁻¹, is 85% as strong as the strongest, so a small error could make them change places.", "The Born charges, as means over directions and each element's atoms, are 2.45 for Ca, 1.84 for Cu, 3.34 for P and −1.68 for O. A line's dipole needn't follow from the mean Born charges, since their principal values run from 0.87 to 2.51 for Cu and from −2.58 to −0.87 for O.", "The remaining notes are on the crystal's structure and ground state.", "The magnetic order is undecided, since the lowest states are too close to rank with confidence.", "Without a U, the gap in r²SCAN of a compound with moments on an open d shell can be several times too narrow."]}, "run_times": {"this_property": ["r²SCAN finite-difference Γ-point phonons with their ground state (13 atoms, 100 k-points, spin-polarised): 2.0 min on 16 vCPUs (AMD EPYC).", "r²SCAN single point with Berry-phase polarisation, 40 runs (13 atoms, 150 k-points, spin-polarised): 6 to 39 s each on 16 vCPUs, summing to 15 min.", "HSE06 single point (13 atoms, 36 k-points, spin-polarised): 29 s on 16 vCPUs (Intel Xeon).", "HSE06 DFPT permittivity and Born charges with their ground state (13 atoms, 36 k-points, further k-points of its own for the field's response, spin-polarised): 5.6 min on 32 vCPUs (Intel Xeon).", "Together these used 7.7 vCPU-hours."]}}